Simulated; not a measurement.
{"formula": "Cd0.625Rh0.375Se", "space_group": "P6_3mc", "property": "random alloy", "of": {"alloy": "Cd1-xRhxSe", "x": 0.375}, "method": {"name": "r²SCAN+rVV10 on a special quasirandom cell of 64 atoms, at 0 K and without the entropy of mixing", "program": "The DFT code, and icet 4.0 for the arrangement", "known_error": "We have no test on such alloys, and in our tests on eight alloys of two metals, the mixing energy missed the measured or fitted one by 17 meV per atom on average, and by 48 in Cu–Au."}, "notes": ["In our tests on metals, r²SCAN made strong magnets' moments 14% too large on average, and gave moments to many that have no magnetic order, which can also shift a mixing energy.", "Without a U, r²SCAN's gap in a compound with moments on an open d shell can be several times too narrow, or missing.", "Spin–orbit coupling is left out, though it is strong on Rh, and can change or remove the moments, and with them the order and any gap.", "The distances are means over each shared site's 4 nearest atoms in the structure that is given, and leave out any bond that the cell has formed since.", "The formation energy is relative to hcp Cd, fcc Rh and trigonal Se."], "caution": "Some of these results are doubtful; see the notes after them.", "values": {"mixing_energy_meV_per_atom": 118.3, "interaction_parameter_eV_per_shared_site": 1.01, "formation_energy_eV_per_atom": -0.391, "net_spin_moment_μB_per_atom": 0.02, "mean_sizes_of_spin_moments_in_atomic_spheres_μB": {"Rh": 0.08}, "density_g_per_cm3": 6.41, "volume_Å3_per_atom": 24.33, "volume_above_vegards_law_percent": -2.4, "mean_lengths_of_the_given_structures_bonds_Å": {"Cd–Se": 2.65, "Rh–Se": 2.42}}, "structure": {"cell": {"a": 4.02, "c": 6.963}, "sites": [[{"Cd": 0.625, "Rh": 0.375}, "2b", "1/3", "2/3", 0], ["Se", "2b", "1/3", "2/3", 0.3602]], "relaxed_in": "r²SCAN+rVV10", "starting_structure": "one between the relaxed CdSe and RhSe, both begun in the structure of CdSe, which is a measured one from the Crystallography Open Database"}, "ground_state": {"method": "r²SCAN+rVV10", "program": "dft", "energy_above_hull_meV_per_atom": 226}, "notes_on_the_results": {"notes": ["The cell didn't keep the structure that is given, since its atoms moved up to 0.9 Å from their sites, so its values are those of a distorted form.", "The cell has no gap in r²SCAN+rVV10, so HSE06 wasn't run.", "RhSe keeps this space group, but differs much from CdSe in its atoms' places or its cell's shape, and the mixing energy and Vegard's law are taken from that form.", "By a learned potential, RhSe would distort in this structure and gain 93 meV per atom. Its energy and volume leave that out, while the alloy's cell was free to distort, so the mixing energy may be too low, and the departure from Vegard's law may be the distortion's.", "Among measured and predicted phases the hull is of CdSe (P6_3mc), Rh2Se3 (Pbcn) and Rh, and lies 108 meV per atom below those end members.", "The mixing energy takes the end members on the cell's own k-points, and would be 118.4 meV per atom with them on their usual meshes. In our tests on small cells of metals, the k-points left errors of up to 4 meV per atom in the mixing energy.", "Neither end member was found to have moments, and the cell was started with parallel spins on Rh. Another cell, which was started without spin, gave a mixing energy of 118.5 meV per atom, at x = 0.375. No other start was tried, so a lower state may exist.", "Two Rh atoms in the cell lie only 2.76 Å apart, against 3.64 for the nearest two of Cd, so its values may be those of bonded pairs.", "The structure is the supercell's average, in CdSe's symmetry, and the atoms lie up to 0.90 Å from its sites. A learned potential took the relaxation's first steps, and DFT finished it."]}, "run_times": {"this_property": ["r²SCAN+rVV10 single point, 2 runs (4 atoms): 6 s (486 k-points) and 10 s (108 k-points, spin-polarised) on 4 vCPUs (AMD EPYC).", "r²SCAN+rVV10 relaxation (4 atoms, 108 k-points, 5 steps): 6 s on 4 vCPUs (AMD EPYC 9R45).", "r²SCAN+rVV10 single point with band energies, 2 runs (4 atoms, 108 k-points): 7 s (bands at 3 k-points) and 12 s (bands at 64 k-points) on 4 vCPUs (Intel Xeon).", "The learned potential PET-MAD, first guess at the structure, which DFT may not use (4 atoms): 10 s on 4 vCPUs (AMD EPYC).", "r²SCAN+rVV10 single point, 13 runs: from 5 s (4 atoms, 500 k-points, light settings) to 45 s (4 atoms, 1,024 k-points) on 4 vCPUs (Intel Xeon), summing to 3.6 min.", "r²SCAN+rVV10 single point, 2 runs (64 atoms, 4×4×4 k-mesh): 2.0 min and 25 min (spin-polarised) on 16 vCPUs.", "r²SCAN+rVV10 relaxation, 4 runs (4 atoms): from 13 s (256 k-points, 3 steps) to 49 s (196 k-points, spin-polarised, 13 steps) on 4 vCPUs (Intel Xeon), summing to 2.4 min.", "r²SCAN+rVV10 relaxation, 3 runs: from 17 s (4 atoms, 3,267 k-points, 8 steps) to 24 min (64 atoms, 3×3×3 k-mesh, spin-polarised, 7 steps) on 16 vCPUs, summing to 26 min.", "r²SCAN+rVV10 single point with band energies (4 atoms, 720 k-points, bands at 224 k-points): 22 s on 4 vCPUs (Intel Xeon).", "The learned potential PET-OMat, relaxations of the shaken end members, with the choice of their supercell (64 atoms): 86 s on 4 vCPUs (AMD EPYC).", "icet and the learned potential PET-OMat, search for a special quasirandom structure, and its relaxation to start DFT from (64 atoms): 62 s on 4 vCPUs (AMD EPYC).", "r²SCAN+rVV10 relaxation, unconverged, 3 runs (64 atoms, 3×3×3 k-mesh): from 3.5 min (6 steps) to 51 min (spin-polarised, 6 steps) on 16 vCPUs, summing to 64 min.", "Together these used 32 vCPU-hours.", "Its runs, timed or not, include those on its pure end members."]}}